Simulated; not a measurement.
{"formula": "C9H13N4NdO9", "space_group": "P-1", "property": "relaxed structure and formation energy", "method": {"name": "r²SCAN+rVV10", "program": "our DFT code", "known_error": "On molecular and organic crystals with hydrogen in our tests, none with a Hubbard U, it put 14 formation energies 0.1 eV per atom below their measured enthalpies, and made volumes 5% too small, on average. Its competing phases and elements may have used any of our builds. Put on one zero, their energies agreed within 0.13 meV per atom in nine of ten, but about one magnetic run in fifty ended in another state."}, "notes": ["The hull is built from a list of measured and predicted phases of these elements, in the same method. Most of those were relaxed by a learned potential and then loosely by DFT, which in a few left the potential's cell as it was.", "The formation energy leaves out zero-point energy, which matters with so much hydrogen.", "An organic compound can lie far above the hull and still keep, since its bonds change only over high barriers.", "The groups are judged by their atoms' distances, and leave out bonds to metals.", "A label such as C1 counts that element's sites, in the structure's order.", "Our list of phases has no other structure of this formula, so none was compared.", "Nd is calculated as trivalent, with its 4f electrons held in the core, so their moment and levels are left out. Its PAW file is pslibrary's, regenerated with an added f projector that was set by agreement with VASP.", "Holding 4f in the core leaves false steps in formation energy from one lanthanide to the next. In our tests against measurement, and relative to La₂O₃, the sesquioxides in plain r²SCAN are bound too weakly by 0.4 eV for each Pr, 0.25 for Nd and 0.1 for Sm, and too strongly by up to 0.1 for Tb to Er and 0.2 for Tm. Gd's and Lu's, with 4f in the valence, are 0.15 and 0.2 too weak on that scale. The steps are smaller in alloys. The energy above the hull mostly cancels these steps. A frozen 4f shell overstates the lanthanides' contraction. In our r²SCAN tests against measured cells, insulators' volumes were typically 2% too large with Pr or Nd and 1 to 2% too small with Dy to Tm, against 0.5% too large with Y, La or Lu.", "The gap in r²SCAN+rVV10 is usually too narrow, but the 4f levels that are left out, above all Pr's and Tb's, can really lie inside a wide gap, and make the real one narrower still."], "structure": {"cell": {"a": 7.811, "b": 9.681, "c": 10.36, "alpha": 117.75, "beta": 106.97, "gamma": 94.97}, "sites": [["Nd", "2i", 0.2159, 0.2064, 0.3091], ["C", "2i", 0.0095, 0.5843, 0.2731], ["C", "2i", 0.0179, 0.1968, 0.9519], ["C", "2i", 0.0516, 0.7011, 0.2365], ["C", "2i", 0.0616, 0.3144, 0.9036], ["C", "2i", 0.1365, 0.5963, 0.4189], ["C", "2i", 0.1484, 0.5448, 0.8265], ["C", "2i", 0.2192, 0.4432, 0.0028], ["C", "2i", 0.265, 0.558, 0.9646], ["C", "2i", 0.4306, 0.6917, 0.0719], ["O", "2i", 0.0767, 0.1197, 0.4517], ["O", "2i", 0.1342, 0.9125, 0.1294], ["O", "2i", 0.1258, 0.8732, 0.8256], ["O", "2i", 0.1365, 0.2145, 0.0743], ["O", "2i", 0.1559, 0.4688, 0.4188], ["O", "2i", 0.2185, 0.7379, 0.5367], ["O", "2i", 0.4504, 0.3894, 0.5815], ["O", "2i", 0.4498, 0.0851, 0.4129], ["O", "2i", 0.4985, 0.2722, 0.2571], ["N", "2i", 0.3309, 0.1453, 0.7233], ["N", "2i", 0.3434, 0.1061, 0.8301], ["N", "2i", 0.4723, 0.2721, 0.7811], ["N", "2i", 0.4912, 0.2058, 0.9604], ["H", "2i", 0.0367, 0.8491, 0.538], ["H", "2i", 0.1491, 0.1194, 0.5471], ["H", "2i", 0.1733, 0.8025, 0.3153], ["H", "2i", 0.1769, 0.6354, 0.7967], ["H", "2i", 0.1565, 0.9092, 0.9362], ["H", "2i", 0.2068, 0.957, 0.8227], ["H", "2i", 0.3061, 0.4529, 0.1109], ["H", "2i", 0.3827, 0.7343, 0.6793], ["H", "2i", 0.4491, 0.5028, 0.6367], ["H", "2i", 0.4412, 0.9711, 0.3552], ["H", "2i", 0.4219, 0.8594, 0.5577], ["H", "2i", 0.4657, 0.3509, 0.6569], ["H", "2i", 0.4972, 0.2383, 0.1505]], "relaxed_in": "r²SCAN+rVV10", "before_relaxation": {"source": "a measured one from the Crystallography Open Database", "space_group": "P-1", "cell": {"a": 7.999, "b": 9.813, "c": 10.486, "alpha": 116.67, "beta": 107.47, "gamma": 95.66}, "sites": [["Nd", "2i", 0.2094, 0.2048, 0.3055], ["C", "2i", 0.01, 0.5813, 0.2681], ["C", "2i", 0.02, 0.1956, 0.9508], ["C", "2i", 0.0505, 0.698, 0.2324], ["C", "2i", 0.0617, 0.3139, 0.904], ["C", "2i", 0.1395, 0.5902, 0.4123], ["C", "2i", 0.1471, 0.5456, 0.8302], ["C", "2i", 0.2183, 0.4418, 0.003], ["C", "2i", 0.2633, 0.5555, 0.9649], ["C", "2i", 0.4287, 0.6888, 0.0712], ["O", "2i", 0.0757, 0.1279, 0.4547], ["O", "2i", 0.127, 0.9162, 0.1344], ["O", "2i", 0.1277, 0.8754, 0.8254], ["O", "2i", 0.1322, 0.2131, 0.0739], ["O", "2i", 0.1584, 0.4618, 0.4074], ["O", "2i", 0.2205, 0.726, 0.5289], ["O", "2i", 0.4386, 0.3815, 0.5749], ["O", "2i", 0.4405, 0.0802, 0.4034], ["O", "2i", 0.4908, 0.2747, 0.2605], ["N", "2i", 0.3359, 0.1486, 0.7275], ["N", "2i", 0.3484, 0.111, 0.8337], ["N", "2i", 0.4769, 0.2757, 0.7843], ["N", "2i", 0.4965, 0.2117, 0.9643], ["H", "2i", 0.024, 0.856, 0.539], ["H", "2i", 0.14, 0.118, 0.53], ["H", "2i", 0.153, 0.7841, 0.3001], ["H", "2i", 0.1738, 0.6231, 0.8058], ["H", "2i", 0.179, 0.887, 0.914], ["H", "2i", 0.189, 0.948, 0.832], ["H", "2i", 0.2931, 0.4509, 0.0951], ["H", "2i", 0.404, 0.726, 0.687], ["H", "2i", 0.425, 0.473, 0.62], ["H", "2i", 0.426, 0.983, 0.346], ["H", "2i", 0.446, 0.883, 0.564], ["H", "2i", 0.471, 0.354, 0.651], ["H", "2i", 0.486, 0.243, 0.164]]}}, "values": {"formation_energy_eV_per_atom": -0.814, "energy_above_hull_meV_per_atom": 156, "band_gap_eV": 3.25, "gap_is_direct": false, "least_direct_gap_eV": 3.36, "density_g_per_cm3": 2.42, "volume_Å3_per_atom": 8.89, "magnetic_order_without_4f_moments": "none", "covalent_groups_of_non_metals_per_formula_unit": {"C9H3N4O4": 1, "H2O": 5}, "dimensions_of_bonding": 1, "is_polar": false, "nearest_neighbours_Å": {"O–H": 0.96, "C–H": 1.08, "C–O": 1.26, "N–N": 1.31, "C–N": 1.34, "C–C": 1.39, "Nd–O": 2.37}, "neighbours": {"Nd": "8 O at 2.37 to 2.52 Å", "C1, C4 and C8": "3 C at 1.39 to 1.49 Å", "C2 and C5": "2 O at 1.26 to 1.27 Å (124° apart) and 1 C at 1.49 Å", "C3, C6 and C7": "1 H at 1.08 Å and 2 C at 1.39 Å (C–C–C 120 to 121°)", "C9": "2 N at 1.34 Å and 1 C at 1.45 Å", "O1, O3, O7, O8 and O9": "2 H at 0.96 to 1.00 Å (106 to 109° apart) and 1 Nd at 2.45 to 2.52 Å", "O2, O4 and O5": "1 C at 1.26 to 1.27 Å and 1 Nd at 2.37 to 2.46 Å", "O6": "1 C at 1.27 Å", "N1 and N2": "2 N at 1.31 to 1.33 Å (109 to 110° apart)", "N3 and N4": "1 N at 1.33 Å and 1 C at 1.34 Å (N–N–C 105°)", "H1, H9 and H11": "1 O at 0.98 Å, facing 1 O at 1.79 to 1.86 Å (O–H···O 159 to 167°)", "H2, H12 and H13": "1 O at 0.99 Å, facing 1 N at 1.77 to 1.85 Å (O–H···N 166 to 175°)", "H3, H4 and H7": "1 C at 1.08 Å", "H5": "1 O at 0.97 Å, facing 1 O at 2.05 Å (O–H···O 158°)", "H6": "1 O at 1.00 Å, facing 1 N at 1.68 Å (O–H···N 176°)", "H8": "1 O at 1.00 Å, facing 1 O at 1.67 Å (O–H···O 163°)", "H10": "1 O at 0.96 Å, facing 1 N at 2.33 Å (O–H···N 126°)"}, "lowest_mixture_of_other_formulas": [{"formula": "NH4CH2O2N", "space_group": "Ibam", "share_of_atoms": 0.42, "formation_energy_eV_per_atom": -0.731, "structure_is_from": "the Materials Project"}, {"formula": "NH4HCO3", "space_group": "Pccn", "share_of_atoms": 0.208, "formation_energy_eV_per_atom": -0.965, "structure_is_from": "the Materials Project"}, {"formula": "Nd(CO3)(OH)", "space_group": "P2_12_12_1", "share_of_atoms": 0.194, "formation_energy_eV_per_atom": -2.371, "structure_is_from": "the Materials Project"}, {"formula": "C", "share_of_atoms": 0.163}, {"formula": "N2", "space_group": "P4_2/mnm", "share_of_atoms": 0.014, "formation_energy_eV_per_atom": -0.047, "structure_is_from": "the Materials Project"}], "energy_above_that_mixture_meV_per_atom": 156}, "measured": ["Measured at an unlisted temperature: a = 7.999 Å, b = 9.813 Å, c = 10.486 Å, α = 116.67°, β = 107.47° and γ = 95.66° (Jia et al., CrystEngComm, 2015; COD 7220809). The relaxed volume is 5.2% smaller. In the measured cell, the relaxed fractional coordinates put every atom but H within 0.12 Å of its measured place, and every H within 0.35 Å. A measured place of H is often rough, above all where it was found with X-rays, which hardly see H and put it too near the atom that it is bonded to."], "notes_on_the_results": {"notes": ["DFT reaches this structure both by itself and after a learned potential has taken the relaxation's first steps. No distortion of lower symmetry was looked for, except any that an order of spins or orbitals brings, so the crystal may be unstable against one.", "Its volume ends 5% smaller than in the measured structure from which it began. The calculation leaves out thermal and zero-point expansion.", "The strongest bonds, judged by their lengths, form chains, and the shortest contact between those is O–H at 1.67 Å. Between atoms other than H it is O–O at 2.63 Å.", "The formation energy is relative to double hcp Nd, graphite, O₂ molecules, N₂ molecules and H₂ molecules.", "No moments survive from a start with parallel spins.", "The band gap is indirect, from the zone-boundary point k = (0, 0, 0.5) to the zone-boundary point k = (0.5, 0, 0). The least direct gap lies at the zone-boundary point k = (0, 0, 0.5). Here k is in the reciprocal axes of the conventional cell."]}, "run_times": {"relaxation_and_ground_state": ["The learned potential PET-OMat, first guess at the structure, which DFT may not use (72 atoms): 49 s on 4 vCPUs (AMD EPYC).", "Our DFT code, r²SCAN+rVV10 single point, 2 runs (72 atoms, 18 k-points, spin-polarised): 20 to 23 s each on 16 vCPUs (AMD EPYC).", "Our DFT code, r²SCAN+rVV10 relaxation, 5 runs (72 atoms): from 15 s (18 k-points, 2 steps) to 48 s (18 k-points, 11 steps) on 16 vCPUs (AMD EPYC), summing to 2.3 min.", "Our DFT code, r²SCAN+rVV10 single point with band energies, 2 runs (72 atoms, 18 k-points): 16 s (bands at 22 k-points) and 33 s (bands at 77 k-points) on 16 vCPUs (AMD EPYC).", "Together these used 65 vCPU-minutes."]}}